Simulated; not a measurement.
{"formula": "CsLiSnTe2", "space_group": "C2/m", "property": "orbital make-up of the electronic states", "method": {"name": "r²SCAN+rVV10, with Löwdin's projections of the states", "program": "our DFT code", "known_error": "In our tests on 61 crystals, our DFT code and VASP agreed within 0.05 eV on a centre and 1 point on a share nine times in ten, but another choice of orbitals often changes a share by 10 to 60% of itself, and typically moves a centre by 0.1 eV, or by 0.3 for an early metal's d and 0.7 for a metal's p."}, "notes": ["Our DFT code projects the states on free atoms' orbitals, made orthogonal by Löwdin's method, and our own script averages over energy, so counts and shares are approximate.", "A shell's centre is the mean energy of the middle 80% of its filled states, over all its element's atoms, and its marks are the means around their 10% and 90% points. Its count includes its share of the bonds, so a formally empty shell has one too.", "Energies are from the valence-band top, and states are counted down to −17 eV. A shell may have gaps between its marks, so its centre is a mean and needn't be a level. Weight in a distant band can pull a mark far out, and the centre too.", "The shares of the highest filled and the lowest empty state are means over any states that are degenerate with them. Those within 0.3 eV can differ, since a flatter band nearby can outweigh that state.", "The rest of the states lies in shells that aren't named, such as most elements' outer s, or in no orbital, as between the atoms. Most metals' empty p shells aren't projected on, so their neighbours' counts and shares take in part of that weight.", "The empty d shell of Cs isn't projected on, so the other atoms' shares take in part of that weight.", "These states are calculated without spin–orbit coupling, which would split Cs 5p, Sn 5p and Te 5p.", "The remaining notes are on the crystal's structure and ground state.", "The gap in r²SCAN+rVV10 is typically 20 to 30% too narrow, by our tests."], "values": {"filled_shells": {"Cs 5p": {"electrons_per_atom": 6.0, "centre_eV": -8.85, "lower_mark_eV": -9.0, "upper_mark_eV": -8.7}, "Sn 5s": {"electrons_per_atom": 1.8, "centre_eV": -5.99, "lower_mark_eV": -9.5, "upper_mark_eV": -1.0}, "Sn 5p": {"electrons_per_atom": 2.1, "centre_eV": null, "lower_mark_eV": null, "upper_mark_eV": -0.8}, "Te 5s": {"electrons_per_atom": 1.8, "centre_eV": -10.41, "lower_mark_eV": -11.1, "upper_mark_eV": -7.8}, "Te 5p": {"electrons_per_atom": 4.8, "centre_eV": -1.65, "lower_mark_eV": -3.6, "upper_mark_eV": -0.4}}, "shares_within_0.3_eV_of_the_valence_band_top_percent": {"Te 5p": 78, "Sn 5s": 9, "Sn 5p": 9, "the rest": 4}, "shares_within_0.3_eV_of_the_conduction_band_bottom_percent": {"Sn 5p": 61, "Te 5p": 12, "Te 5s": 8, "Sn 5s": 5, "the rest": 14}, "shares_of_the_highest_filled_state_percent": {"Te 5p": 76, "Sn 5s": 14, "Sn 5p": 7, "the rest": 2}, "shares_of_the_lowest_empty_state_percent": {"Sn 5p": 63, "Te 5s": 11, "Te 5p": 5, "Sn 5s": 4, "the rest": 18}}, "structure": {"cell": {"a": 16.243, "b": 4.556, "c": 10.565, "beta": 92.59}, "sites": [["Cs", "4i", 0.1438, 0, 0.3072], ["Li", "4i", 0.1995, 0, 0.9306], ["Sn", "4i", 0.4378, 0, 0.2291], ["Te", "4i", 0.1591, 0, 0.6689], ["Te", "4i", 0.3699, 0, 0.9774]], "relaxed_in": "r²SCAN+rVV10", "starting_structure": "a calculated one from the Alexandria database"}, "ground_state": {"method": "r²SCAN+rVV10", "program": "our DFT code", "energy_above_hull_meV_per_atom": 72, "magnetic_order": "none"}, "notes_on_the_results": {"notes": ["Part of Sn 5p lies far down, among the s bands, which pull its lower mark down to −8.5 eV, and can pull its centre too, which comes out at −2.60 eV, so neither is given as a value.", "The highest energy at which Cs 5p holds most of the states is −8.66 eV, and the next band begins 1.90 eV above that."]}, "run_times": {"this_property": ["Our DFT code, r²SCAN+rVV10 single point with density of states (10 atoms, 108 k-points, 1,014-point k-mesh for the density of states): 30 s on 16 vCPUs (AMD EPYC)."]}}